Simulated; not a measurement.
{"formula": "Ni5InSi", "space_group": "P4/mmm", "property": "plasma frequency and Fermi velocity", "method": {"name": "r²SCAN", "program": "The DFT code and BoltzTraP2 26.3.1", "known_error": "In our tests on 28 metals, its plasma frequencies missed the measured ones by 13% in the median and were mostly too high, most of all in the magnets Fe and FeSn, at 1.7 and 2.6 times the measured."}, "notes": ["BoltzTraP2 interpolated the bands from 1365 irreducible k-points. The sums over the Fermi surface are at 300 K, without spin–orbit coupling. The plasma frequency is Drude's, unscreened. All electrons are taken to have one mean free path λ, which isn't calculated. Correlations that make electrons heavier are left out."], "structure": {"cell": {"a": 3.698, "c": 6.346}, "sites": [["Ni", "1a", 0, 0, 0], ["Ni", "4i", 0, 0.5, 0.2946], ["In", "1c", 0.5, 0.5, 0], ["Si", "1b", 0, 0, 0.5]], "relaxed_in": "r²SCAN", "starting_structure": "a calculated one from the Alexandria database"}, "values": {"plasma_frequency_eV": 4.04, "rms_fermi_velocity_1e5_m_per_s": 3.39, "resistivity_times_mean_free_path_1e-16_ohm_m2": 11.9, "lowest_plasma_frequency_eV": 3.89, "highest_plasma_frequency_eV": 4.34, "resistivity_times_mean_free_path_along_best_axis_1e-16_ohm_m2": 10.2, "resistivity_times_mean_free_path_along_worst_axis_1e-16_ohm_m2": 13.0}, "ground_state": {"method": "r²SCAN", "program": "dft", "energy_above_hull_meV_per_atom": 109, "magnetic_order": "none"}, "notes_on_the_results": {"notes": ["The plasma frequency is 3.89 eV in the ab plane and 4.34 along c, with a root mean square of 4.04. On their own k-mesh, these sums have 0.68 states per eV and atom at the Fermi level.", "The resistivity times λ is 13.0 × 10⁻¹⁶ Ω m² in the ab plane and 10.2 along c, with a harmonic mean of 11.9."]}, "run_times": {"this_property": ["r²SCAN single point with band energies, 5 runs (7 atoms, 486 k-points): from 15 s (bands at 90 k-points) to 52 s (bands at 320 k-points) on 4 vCPUs (Intel Xeon), summing to 2.5 min.", "r²SCAN single point with band energies, 2 runs (7 atoms, 486 k-points): 10 s (bands at 550 k-points) and 19 s (bands at 1,365 k-points) on 16 vCPUs (Intel Xeon).", "BoltzTraP2, band interpolation and Boltzmann transport, 4 runs (7 atoms, 6 bands): from 5 s (90 irreducible k-points) to 16 s (1,365 irreducible k-points) on 4 vCPUs (Intel Xeon), summing to 32 s.", "Together these used 20 vCPU-minutes."]}}